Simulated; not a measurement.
{"formula": "BaAs2F8", "space_group": "C2/m", "property": "relaxed structure and formation energy", "method": {"name": "r²SCAN+rVV10", "program": "dft", "known_error": "On layered crystals in our tests, it missed measured formation enthalpies by 0.08 eV per atom and volumes by 1.9% on average; but in 131 F-rich crystals, r²SCAN+rVV10, mostly without a U, made every volume smaller than the measured one, by 6% on average. Its competing phases and elements may have used one too. Put on one zero, their energies agreed within 0.13 meV per atom in nine of ten, but about one magnetic run in fifty ended in another state."}, "notes": ["The hull is built from a list of measured and predicted phases of these elements, in the same method. Most of those were relaxed by a learned potential and then loosely by DFT, which in a few left the potential's cell as it was.", "A label such as F1 counts that element's sites, in the structure's order.", "The formation energy is relative to bcc Ba, grey As and F₂ molecules.", "Our list of phases has no other structure of this formula, so none was compared.", "The gap of a halide in r²SCAN+rVV10 is typically 25 to 35% too narrow, by our tests."], "values": {"formation_energy_eV_per_atom": -2.794, "energy_above_hull_meV_per_atom": 36, "cohesive_energy_eV_per_atom": 4.2, "band_gap_eV": 5.05, "gap_is_direct": true, "least_direct_gap_eV": 5.05, "density_g_per_cm3": 4.55, "volume_Å3_per_atom": 14.59, "magnetic_order": "none", "dimensions_of_bonding": 2, "is_polar": false, "nearest_neighbours_Å": {"As–F": 1.77, "Ba–F": 2.88}, "neighbours": {"Ba": "14 F at 2.88 to 2.98 Å", "As": "4 F (2 at 1.77, 1 at 1.93 and 1 at 1.94 Å)", "F1": "1 As at 1.93 Å and 1 Ba at 2.95 Å", "F2": "1 As at 1.94 Å and 2 Ba at 2.88 Å", "F3": "1 As at 1.77 Å and 2 Ba at 2.92 and 2.98 Å"}, "lowest_mixture_of_other_formulas": [{"formula": "BaAsF5", "space_group": "P-1", "share_of_atoms": 0.636, "formation_energy_eV_per_atom": -3.136, "structure_is_by_analogy": true}, {"formula": "AsF3", "space_group": "Pna2_1", "share_of_atoms": 0.364, "formation_energy_eV_per_atom": -2.296, "structure_is_from": "the Materials Project"}], "energy_above_that_mixture_meV_per_atom": 36}, "structure": {"cell": {"a": 9.355, "b": 5.044, "c": 6.855, "beta": 97.24}, "sites": [["Ba", "2a", 0, 0, 0], ["As", "4i", 0.3346, 0, 0.3576], ["F", "4i", 0.1374, 0, 0.4109], ["F", "4i", 0.5064, 0, 0.7986], ["F", "8j", 0.2291, 0.2476, 0.8104]], "relaxed_in": "r²SCAN+rVV10", "before_relaxation": {"source": "a calculated one from the Alexandria database", "space_group": "C2/m", "cell": {"a": 10.38, "b": 5.387, "c": 6.635, "beta": 92.95}, "sites": [["Ba", "2a", 0, 0, 0], ["As", "4i", 0.3343, 0, 0.3599], ["F", "4i", 0.145, 0, 0.3731], ["F", "4i", 0.4999, 0, 0.7661], ["F", "8j", 0.1986, 0.247, 0.8144]]}}, "notes_on_the_results": {"notes": ["DFT reaches this structure both by itself and after a learned potential has taken the relaxation's first steps. No distortion of lower symmetry was looked for, except any that an order of spins or orbitals brings, so the crystal may be unstable against one.", "Through its 14 F, Ba shares faces with 2 As, and edges with 6 Ba and 4 As. Through its 4 F, As shares a face with 1 Ba, and edges with 2 Ba.", "The strongest bonds, judged by their lengths, form layers, and the shortest contact between those is As–F at 2.97 Å.", "No moments survive from a start with parallel spins.", "The band gap is direct, at a point near k = (0, 0.5, 0). Here k is in the reciprocal axes of the conventional cell."]}, "run_times": {"relaxation_and_ground_state": ["The learned potential PET-MAD, first guess at the structure, which DFT may not use (11 atoms): 14 s on 4 vCPUs (Intel Xeon).", "r²SCAN+rVV10 single point, 2 runs (11 atoms, 60 k-points, spin-polarised): 12 to 15 s each on 4 vCPUs (AMD EPYC).", "r²SCAN+rVV10 relaxation, 2 runs (11 atoms): 9 s (240 k-points, 2 steps) and 11 s (60 k-points, 10 steps) on 16 vCPUs (AMD EPYC).", "r²SCAN+rVV10 relaxation, 2 runs (11 atoms, 36 k-points): 8 s (2 steps) and 18 s (10 steps) on 4 vCPUs (AMD EPYC).", "r²SCAN+rVV10 single point with band energies (11 atoms, 60 k-points, bands at 115 k-points): 7 s on 16 vCPUs (AMD EPYC).", "r²SCAN+rVV10 single point with band energies (11 atoms, 60 k-points, bands at 10 k-points): 9 s on 4 vCPUs (AMD EPYC).", "Together these used 12 vCPU-minutes."]}}